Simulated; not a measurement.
{"property": "capture of carriers at a defect's level", "host": "β-Ga₂O₃", "formula": "Ga2O3", "space_group": "C2/m", "defect": "Si on a site of Ga next to a vacancy of Ga", "symbol": "Si_Ga–v_Ga", "level": "(0/-1)", "lies_on": "site 1 of Ga's 2 kinds (4 O at a mean 1.84 Å in the crystal) and site 1 of Ga's 2 kinds (4 O at a mean 1.84 Å in the crystal)", "method": "Every value is calculated by DFT, and not measured, in our plane-wave PAW DFT code. Each is under its method's name: the screened hybrid HSE06; DD-r²SCAN, which is r²SCAN with a share of 1/ε∞ = 0.265 of unscreened exact exchange; the middle-range hybrid HISS; or plain r²SCAN, whose gap is too narrow. The cell has 170 sites, on r²SCAN's lattice, with one mean-value k-point and smooth cutoffs centred on 510 eV (HSE06 and HISS) and 540 eV (DD-r²SCAN and r²SCAN). Each charge's start came from a search of many sites, shapes and spins in r²SCAN and HSE06, on an earlier build, or from further HSE06 relaxations that bettered it. HSE06 relaxed those starts. To find two states that a downhill path joins, one charge's structure is then given the other charge and relaxed. Each method relaxed both states at those spins, and followed each along the line through the minima, with closed shells kept unpolarised. Lower electronic states were searched for at both minima's structures, and not at the other points. The points take a looser SCF tolerance than the default, which moved a test's energy by under 0.2 meV. Where the carrier leaves its orbital on the defect, the difference of the two curves is extended as a straight line. Levels have Kumagai and Oba's correction (Phys. Rev. B 89, 195205), and count from that method's own band edges. The ions beyond the cell are added, as a second vibration that a point charge displaces, to the relaxation energies, Huang–Rhys factors, light, barriers and cross-sections. Cross-sections follow Alkauskas, Yan and Van de Walle (Phys. Rev. B 90, 075202), on each method's anharmonic curves. All take HSE06's electron–phonon coupling with the bands within 26 meV of the edge, uncorrected for the cell's charge, and a point charge's Sommerfeld factor at HSE06's harmonic mean mass. That analysis is by our own code. There is no spin–orbit coupling, dispersion term, vibrational entropy or narrowing of the gap by vibrations.", "lab_check": {"result": "This kind missed most of the marks that were set before it was compared with measurements. Only its levels passed. The figures are HSE06's, mostly for Si, Ge and GaN, and no gate oxide or silicon nitride was checked.", "levels": "Passed in HSE06 and DD-r²SCAN, and missed in the other two. 55 of 57 were found, and missed by 0.13 eV on average (10% of the gap), and by up to 0.67. DD-r²SCAN's missed by 0.13, HISS's by 0.18 and r²SCAN's by 0.28. Differences within a host missed by 0.14 eV, which is 90% of their mean size, though those over 0.2 eV had the right sign in 93% of pairs. The only three in oxides (Ga₂O₃ and ZnO) were all about 0.4 eV too shallow (34 to 71% of their depth). HSE06's gaps of GaN and AlN are 8% too narrow, and the other hybrids' 5 to 16% too wide. Oxides' gaps may be further off.", "relaxation_energies": "Missed. 20 were too large by 0.17 eV on average (53% of the measured mean), as an offset and not a factor, and the other hybrids' were larger still. In GaN about 0.07 eV of that comes from how the measured ones are defined. Changes within a host were good to 28%, and those over 0.1 eV had the right sign in 96% of pairs. Ten phonon energies were 37% too low, largely as they leave out the ions beyond the cell.", "light": "Missed. All 16 energies were too low, by 0.45 eV on average (17%; DD-r²SCAN's missed by 12% and HISS's by 11%) and by up to 1.3 in ZnO, though changes over 0.2 eV within a host all had the right sign. Ten widths in GaN were within 11% on average, but their order was unreliable.", "cross_sections": "Missed badly. 30 of 44 got a value. The 16 that release under three times their relaxation energy were off by a median factor of 10, and by up to 10⁵. The other 14 were off by a median factor of about 6,000, and by up to 10¹⁰ or more, nearly all too low, as were all 7 at attractive centres.", "barriers": "Missed. The cross-sections' own had a value for only 11, which missed by 0.02 eV on average, or as much as their size. Of the 16 classical barriers on the curves, 8 were under 0.1 eV, and the rest were 0.12 to 2.3 eV. So a high barrier or a small cross-section here doesn't show that the real capture is slow."}, "known_error": "A random sample, of 69 levels of 25 defects, was repeated in HSE06 in a cell about twice as large, at one k-point. In gaps over 2 eV the levels moved by 0.3% of the gap on average, the relaxation energies by 1.5% of their mean and the barriers by 5% of theirs. In narrower gaps those were 1.3%, 7% and 27%, the last mostly in a few cases. Cross-sections typically moved under twofold, but at worst by over 10⁵ (in Ge). By the later, fuller set of those repeats, about one in nine distances between the minima, and one in seven Huang–Rhys factors, moved by 10% or more. Searching 26 crossings in all coordinates changed their barriers by about 20% of their mean, and lowered 5 by over 0.1 eV. In a small cell, VASP's HSE06 repeated 172 sums of the two relaxation energies to 0.3% of their mean in the wider gaps, and to 0.5% in the narrower. In one more it ended in another electronic state, and was 55% higher. A barrier that rests on an extended curve is rough. Searching 61 defects again, with three times the random moves, found a lower state at 7 of their 183 stable charges (4%).", "definitions": "Q is the mass-weighted distance along the straight line from the higher charge's minimum (x = 0) to the lower's (x = 1). A charge's relaxation energy is its energy at the other's structure above its own minimum. Its phonon energy is from the cell's curvature along Q about that minimum, and its Huang–Rhys factor counts the phonons in its relaxation. A barrier on the curves is the least classical energy at which the two states meet, with the carrier at its band's edge. Tunnelling or a crossing off the line can make a real activation energy far lower, and a repulsive centre's field adds to it. Marcus's is (released − λ)²/4λ, for the mean relaxation energy λ, where the two are within twofold. A capture is inverted if it releases more than the final charge's relaxation energy. Light's energies are vertical ones, between the level and that band's edge. They're given where they lie in the gap and both charges keep the carrier on the defect, and don't show that it glows. A width is at half height, for a Gaussian. It takes one vibration along the line for all those in the cell, and so is narrower than they would give wherever soft and stiff ones both take part. A cross-section is for direct capture by many phonons alone, into one final structure, and is the coefficient over √(3kT/m), with the density-of-states mass. It leaves out capture through excited or hydrogen-like states, other vibrations, Auger capture and light, so a real one can be far larger. The carrier is taken to be in its band, though many oxides trap holes by themselves. A host's atom between the sites, with an empty site beside it, has sometimes just swung aside by about 1 Å, with its bonds whole. A small v is a vacancy.", "notes_with_values_in_HSE06_unless_they_name_another_method": ["In this host HSE06 traps a hole with no defect, about 0.24 eV from its band's edge. So a defect binds one only by as much as its level is deeper than that.", "Some of these results are doubtful; see the notes after them."], "band_gap_eV": {"HSE06": 4.21, "DD-r²SCAN": 5.54, "HISS": 5.39, "r²SCAN": 3.02}, "level_above_valence_band_eV": {"HSE06": 1.37, "DD-r²SCAN": 2.19, "HISS": 2.02, "r²SCAN": 0.59}, "distance_between_the_minima_u½Å": {"HSE06": 2.42, "DD-r²SCAN": 2.5, "HISS": 2.56, "r²SCAN": 2.11}, "longest_move_of_an_atom_Å": {"HSE06": 0.14, "DD-r²SCAN": 0.15, "HISS": 0.15, "r²SCAN": 0.12}, "part_of_each_relaxation_energy_from_ions_beyond_the_cell_eV": 0.3, "states": [{"charge": 0, "net_spin_μB": 2, "structure_in_HSE06": "One Si lies between the sites, with 6 O at 1.74 to 1.85 Å. A 4-fold site of Ga is empty, 1.81 Å from the Si. A 4-fold site of Ga is empty, 1.81 Å from the Si. The two empty sites are 3.62 Å apart.", "relaxation_is_a_rough_one_from_an_extended_curve_in": "r²SCAN", "relaxation_energy_eV": {"HSE06": 1.13, "DD-r²SCAN": 1.35, "HISS": 1.43, "r²SCAN": 0.64}, "phonon_energy_meV": {"HSE06": 36, "DD-r²SCAN": 37, "HISS": 37, "r²SCAN": 32}, "Huang_Rhys_factor": {"HSE06": 27.0, "DD-r²SCAN": 32.0, "HISS": 34.0, "r²SCAN": 14.0}}, {"charge": -1, "net_spin_μB": 1, "structure_in_HSE06": "One Si lies between the sites, with 6 O at 1.74 to 1.86 Å. A 4-fold site of Ga is empty, 1.81 Å from the Si. A 4-fold site of Ga is empty, 1.82 Å from the Si. The two empty sites are 3.62 Å apart.", "relaxation_energy_eV": {"HSE06": 1.29, "DD-r²SCAN": 1.46, "HISS": 1.52, "r²SCAN": 0.77}, "phonon_energy_meV": {"HSE06": 41, "DD-r²SCAN": 41, "HISS": 42, "r²SCAN": 40}, "Huang_Rhys_factor": {"HSE06": 28.0, "DD-r²SCAN": 32.0, "HISS": 33.0, "r²SCAN": 16.0}}], "electron_capture": {"reaction": "Si_Ga–v_Ga(0) + e⁻ → Si_Ga–v_Ga(-1)", "centre": "neutral", "energy_released_eV": {"HSE06": 2.83, "DD-r²SCAN": 3.36, "HISS": 3.37, "r²SCAN": 2.44}, "barrier_rests_on_an_extended_curve_in": "HSE06, DD-r²SCAN, HISS and r²SCAN", "barrier_on_the_curves_eV": {"r²SCAN": "1.1 to 1.8, by where the extension begins"}, "Marcus's_barrier_eV": {"HSE06": 0.55, "DD-r²SCAN": 0.67, "HISS": 0.61, "r²SCAN": 1.07}, "emitted_light_eV": {"HSE06": 1.55, "DD-r²SCAN": 1.89, "HISS": 1.85, "r²SCAN": 1.67}, "its_width_at_0_K_eV": {"DD-r²SCAN": 0.61, "HISS": 0.62, "r²SCAN": 0.42}, "absorbed_light_that_frees_the_carrier_eV": {"HSE06": 3.97, "DD-r²SCAN": 4.71, "HISS": 4.8}, "doubts_on_the_cross_section": "The coupling was taken at a minimum beyond the stretch over which the curves follow one orbital, so it may be another orbital's.", "direct_multiphonon_cross_section_at_300_K_cm²": {"HSE06": 1.2e-19, "DD-r²SCAN": 1.1e-21, "HISS": 2.2e-21}, "its_range_among_the_hybrids_in_decades": 2.0, "in_HSE06": {"coupling_eV_per_u½Å": 0.016, "coupling_taken_at": "Si_Ga–v_Ga(-1)", "Sommerfeld_factor_at_300_K": 1.0, "coefficient_at_300_K_cm³_per_s": 2.6e-12, "cross_section_cm²": {"150 K": 1.8e-20, "450 K": 6.7e-19}, "its_activation_energy_near_300_K_eV": 0.1}}, "hole_capture": {"reaction": "Si_Ga–v_Ga(-1) + h⁺ → Si_Ga–v_Ga(0)", "centre": "attractive", "energy_released_eV": {"HSE06": 1.37, "DD-r²SCAN": 2.19, "HISS": 2.02, "r²SCAN": 0.59}, "barrier_rests_on_an_extended_curve_in": "HSE06, DD-r²SCAN, HISS and r²SCAN", "barrier_on_the_curves_eV": {"HSE06": 0.01, "HISS": 0.07, "r²SCAN": 0.0}, "Marcus's_barrier_eV": {"HSE06": 0.01, "DD-r²SCAN": 0.11, "HISS": 0.05, "r²SCAN": 0.0}, "emitted_light_eV": {"HSE06": 0.24, "DD-r²SCAN": 0.83, "HISS": 0.59}, "its_width_at_0_K_eV": {"DD-r²SCAN": 0.57}, "absorbed_light_that_frees_the_carrier_eV": {"HSE06": 2.66, "DD-r²SCAN": 3.65, "HISS": 3.54, "r²SCAN": 1.35}, "no_cross_section": "No usable electron–phonon coupling was obtained."}, "agreement_between_methods": {"the_level_lies": {"in the gap's lower half": "HSE06, DD-r²SCAN, HISS and r²SCAN"}, "the_lower_barrier_on_the_curves_is": {"the hole's": "HSE06, DD-r²SCAN and HISS"}, "the_electron's_capture_is": {"inverted": "HSE06, DD-r²SCAN, HISS and r²SCAN"}, "the_hole's_capture_is": {"inverted": "HSE06, DD-r²SCAN and HISS", "not inverted": "r²SCAN"}, "range_of_λ_among_the_hybrids_as_percent_of_its_mean": 20}, "atoms_in_HSE06": {"orbital_that_takes_the_carrier": "By Löwdin's projections at x = 0.5 and one k-point, which can make like atoms differ, it has 73% on O8 (mostly p), 6% on O9 (mostly p) and 5% on O11 (mostly p), and 4% on the half of the atoms that is furthest from the defect.", "bonds_and_near_distances_that_change_most_Å_from_0_to_-1": ["O8–Ga3 2.064 → 1.925", "Ga2–O8 2.050 → 1.916", "Ga1–O8 2.011 → 1.879", "Ga1–O12 1.918 → 1.996", "O13–Ga3 1.916 → 1.992", "Ga4–O9 2.091 → 2.023", "O4–O8 3.139 → 3.180", "O8–O1 3.127 → 3.166", "O7–O3 3.139 → 3.112"], "shortest_distances_between_a_vacancy's_neighbours_Å": ["O–O 2.62 → 2.62 (2.95 in the perfect crystal)", "O–O 2.62 → 2.63 (2.95 in the perfect crystal)", "O–O 2.62 → 2.63 (2.95 in the perfect crystal)", "O–O 2.62 → 2.63 (2.95 in the perfect crystal)", "O–O 2.65 → 2.65 (3.04 in the perfect crystal)", "O–O 2.65 → 2.67 (3.04 in the perfect crystal)"], "columns": "atom | place at x = 0, in Å from the defect's middle | move to x = 1, in Å | moments at x = 0 and 1, in μB | Bader charges likewise", "nearest_atoms": ["Si1 | 0.00 0.00 0.00 | -0.01 0.00 0.00 | 0.00 0.00 | 3.30 3.30", "O1 | 0.33 1.32 -1.25 | -0.03 0.01 0.02 | 0.01 0.00 | -1.43 -1.43", "O2 | -0.33 -1.32 1.25 | -0.01 0.00 0.01 | 0.01 0.01 | -1.43 -1.43", "O3 | -0.33 1.33 1.25 | -0.01 0.00 0.01 | 0.01 0.01 | -1.43 -1.42", "O4 | 0.33 -1.33 -1.25 | -0.02 -0.01 0.02 | 0.01 0.00 | -1.43 -1.43", "O5 | 1.63 0.00 0.60 | -0.01 -0.01 0.01 | 0.00 0.00 | -1.47 -1.47", "O6 | -1.63 0.00 -0.60 | -0.01 0.00 0.01 | 0.00 0.00 | -1.47 -1.48", "O7 | -2.84 -0.01 2.58 | 0.01 0.01 -0.01 | 0.81 0.81 | -0.78 -0.78", "O8 | 2.84 0.01 -2.58 | 0.00 0.00 -0.02 | 0.81 0.00 | -0.78 -1.31", "Ga1 | 4.66 0.01 -1.72 | -0.14 0.00 -0.03 | 0.01 0.00 | 2.05 2.04", "Ga2 | 2.90 -1.56 -3.90 | 0.02 0.11 0.06 | 0.01 0.00 | 2.05 2.04", "Ga3 | 2.88 1.59 -3.90 | 0.03 -0.11 0.07 | 0.01 0.00 | 2.05 2.04", "O9 | 4.78 1.51 -3.19 | 0.05 0.08 -0.01 | 0.05 0.00 | -1.32 -1.35", "O10 | 4.79 -1.52 -3.18 | 0.05 -0.08 0.00 | 0.04 0.00 | -1.33 -1.35", "O11 | 3.22 0.02 -5.02 | 0.06 0.00 -0.08 | 0.04 0.00 | -1.32 -1.35", "Ga4 | 4.60 3.04 -1.77 | 0.01 -0.01 -0.02 | 0.00 0.00 | 2.05 2.05", "O12 | 6.56 0.01 -1.45 | -0.06 0.00 -0.01 | 0.00 0.00 | -1.34 -1.33", "O13 | 3.22 3.10 -5.04 | -0.02 -0.04 0.02 | 0.00 0.00 | -1.34 -1.34"]}, "curves_in_HSE06": {"columns": "x | Q in u½Å | the cell's energy in eV above its own minimum, of Si_Ga–v_Ga(0) | of Si_Ga–v_Ga(-1). Brackets mark a point that the curve leaves out, as one charge's electrons are changing their state there or before it, and a dash one that wasn't obtained.", "points": ["-1.73 | -4.18 | 2.593 | –", "-1.26 | -3.04 | 1.394 | –", "-0.82 | -1.98 | 0.596 | –", "-0.39 | -0.95 | 0.139 | (1.165)", "0.00 | 0.00 | 0.000 | (0.991)", "0.25 | 0.61 | 0.057 | 0.606", "0.50 | 1.21 | 0.226 | 0.276", "0.75 | 1.82 | 0.498 | 0.070", "1.00 | 2.42 | (0.835) | 0.000", "1.35 | 3.28 | (1.121) | 0.150", "1.70 | 4.13 | – | 0.614", "2.05 | 4.96 | – | 1.415", "2.40 | 5.81 | – | 2.619"]}, "host_crystal": {"primitive_cell_Å": ["0.0000 3.0398 0.0000", "-1.3888 0.0000 5.6410", "6.1283 -1.5199 0.0022"], "supercell_matrix": [[-2, -2, -1], [-4, 1, 0], [1, -1, -2]], "nearest_image_Å": 12.6, "means_over_directions_in_r²SCAN": {"optical_permittivity": 3.78, "static_permittivity": 11.0, "mean_longitudinal_optical_phonon_meV": 80}, "masses_of_one_band_and_valley_in_HSE06": {"electron": {"density_of_states": 0.27, "harmonic_mean": 0.27}, "hole": {"density_of_states": 3.7, "harmonic_mean": 3.6}}}, "notes_on_the_results": {"notes_with_values_in_HSE06_unless_they_name_another_method": ["This Si_Ga–v_Ga(0) lies 0.35 eV above the lowest that was found at that charge, and so is metastable. The level between the two charges' lowest states is at 1.72 eV from the valence band's edge.", "In Si_Ga–v_Ga(0), Si has left its site.", "Si_Ga–v_Ga(0) is never the lowest charge (a negative U), by at least 0.18 eV: +1 and -2 are equal at 1.74 eV from the valence band's edge.", "In Si_Ga–v_Ga(-1), Si has left its site.", "Si_Ga–v_Ga(-1) is never the lowest charge (a negative U), by at least 0.16 eV: +1 and -2 are equal at 1.74 eV from the valence band's edge.", "In HSE06 the carrier changes its orbital on the defect between the minima. The curves keep to one orbital, so barriers beyond that change are less sure.", "In r²SCAN the range of the electron's barrier includes an extension from a point at which two orbitals seem to mix, which tends to be too high."]}, "run_times": ["HSE06 relaxation and search for lower electronic states in our DFT code, 4 runs (169 atoms): 26 to 47 s each on one H100.", "HSE06 in our DFT code: both charges' relaxations, the points of both curves, and the searches for lower electronic states (169 atoms): 300 s on one H100.", "HSE06 relaxation of the perfect supercell, and band edges in the primitive cell, in our DFT code (170 atoms): 19 s on one H200.", "HSE06 electron–phonon couplings with the band edges in our DFT code (169 atoms): 220 s on one H100.", "DD-r²SCAN in our DFT code: both charges' relaxations, the points of both curves, and the searches for lower electronic states (169 atoms): 309 s on one H100.", "DD-r²SCAN relaxation of the perfect supercell, and band edges in the primitive cell, in our DFT code (170 atoms): 17 s on one H200.", "HISS in our DFT code: both charges' relaxations, the points of both curves, and the searches for lower electronic states (169 atoms): 310 s on one H100.", "HISS relaxation of the perfect supercell, and band edges in the primitive cell, in our DFT code (170 atoms): 51 s on one H200.", "r²SCAN in our DFT code: both charges' relaxations, the points of both curves, and the searches for lower electronic states (169 atoms): 1,636 s on 32 vCPUs (AMD EPYC 9755).", "r²SCAN relaxation of the perfect supercell, and band edges in the primitive cell, in our DFT code (170 atoms): 20 s on 32 vCPUs (AMD EPYC)."]}